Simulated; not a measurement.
{"formula": "GeO", "space_group": "P2_12_12_1", "property": "effective masses", "method": {"name": "r²SCAN without spin–orbit coupling or phonons, as the bare bands' conductivity masses, averaged over each edge's carriers at 300 K", "program": "The DFT code and BoltzTraP2 26.3.1", "known_error": "In our tests against HSE06 with spin–orbit coupling, r²SCAN's mean masses were 8% off for the electrons of 12 semiconductors and 13% off for the holes of nine, which were mostly too light."}, "notes": ["A carrier's mass is the harmonic mean over directions.", "The distance to the next band is the least at one k-point, among the states within 0.1 eV of the edge.", "Coordinates of k are in the reciprocal axes of the conventional cell.", "The remaining notes are on the crystal's structure and ground state.", "The gap in r²SCAN is typically 20 to 30% too narrow, by our tests."], "caution": "The crystal's structure or ground state is in some doubt; see the notes after the results.", "structure": {"cell": {"a": 4.622, "b": 5.033, "c": 10.605}, "sites": [["Ge", "4a", 0.1152, 0.0017, 0.4859], ["Ge", "4a", 0.2163, 0.7164, 0.7533], ["O", "4a", 0.013, 0.5307, 0.1889], ["O", "4a", 0.2127, 0.6589, 0.9364]], "relaxed_in": "r²SCAN", "starting_structure": "a calculated one from the Alexandria database"}, "values": {"electron_mass_mₑ": 0.54, "electron_masses_by_direction_mₑ": {"along b": 0.3, "along a": 0.71, "along c": 1.3}, "electron_density_of_states_mass_mₑ": 0.68, "effective_density_of_conduction_states_at_300_K_per_cm3": 1.4e+19, "conduction_bottom_at": "Γ", "distance_to_the_next_conduction_band_eV": 0.39, "hole_mass_mₑ": 1.0, "hole_masses_by_direction_mₑ": {"along b": 0.57, "along a": 1.4, "along c": 2.0}, "hole_density_of_states_mass_mₑ": 1.5, "effective_density_of_valence_states_at_300_K_per_cm3": 4.8e+19, "valence_top_at": "near k = (0, 0.07, 0)", "distance_to_the_next_valence_band_eV": 0.0}, "ground_state": {"method": "r²SCAN", "program": "dft", "energy_above_hull_meV_per_atom": 190, "magnetic_order": "none"}, "notes_on_the_results": {"notes": ["The remaining notes are on the crystal's structure and ground state.", "Another structure of this formula, one built by analogy with a form of PbO, in space group Pca2_1, whose strongest bonds, judged by their lengths, form layers, lies 47 meV per atom below the crystal."]}, "run_times": {"this_property": ["r²SCAN single point with band energies, 2 runs (16 atoms, 48 k-points): 13 s (bands at 1 k-point) and 29 s (bands at 48 k-points) on 4 vCPUs (AMD EPYC).", "r²SCAN single point with band energies, 5 runs (16 atoms, 48 k-points): from 16 s (bands at 101 k-points) to 24 s (bands at 320 k-points) on 16 vCPUs (AMD EPYC), summing to 1.8 min.", "BoltzTraP2, band interpolation and Boltzmann transport (16 atoms, 4 bands, 577 irreducible k-points): 17 s on 4 vCPUs (AMD EPYC).", "Together these used 33 vCPU-minutes."]}}